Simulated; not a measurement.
{"material": "amorphous SiO₂/largely crystalline HfO₂ with an oxide layer of 50% Be and 50% Ce", "family": "dipole layers between amorphous silica and largely crystalline hafnia", "design": {"dopant": "Be", "codopant": "Ce", "share": 50}, "added_cations_1e14_per_cm2": {"Be": 3.63, "Ce": 3.63}, "method": "Learned potentials made this structure. NEP89 quenched the two films, and PET-MAD relaxed them, and then, with every mass set to 25 u, melted the middle of the stack at 5000 K, held it at 3200 K for 4.5 ps, cooled it to 1400 K in 9 ps and then to 100 K, and relaxed it. r²SCAN at 500 eV (PAW, Γ point, dipole correction) then relaxed it for up to 12 steps, towards 0.12 eV/Å. Atoms tagged 0 stayed where the potentials put them, and those tagged 2 moved as one body. The undoped stacks' and crystalline oxides' values were calculated beforehand in the DFT code, with the same PAW files. A threshold shift is the vacuum step of a blank, which is the same stack with a layer of HfO₂, less this stack's.", "check_against_measurements": "This method missed its check: for six elements, differences between mean shifts were 0.32 V off, where 0.25 was allowed and predicting no change gives 0.44. That supports a large change's direction, and not its size. The other quantities are unchecked. No measured shift was compared for Be. No measured shift was compared for Ce.", "limits": "There is no silicon channel, gate metal or fixed charge, and the layer was put at the interface by hand. The potentials have no explicit long-range electrostatics. PET-MAD's energies favour large dipoles more than r²SCAN's do, so it probably exaggerates differences between layers. The slab's free faces can set its gap. The melt's height is fixed by an assumed volume for each oxide, which the added thickness mostly repeats.", "note": "This is one small glass. Its step scatters from glass to glass by 0.6 to 1.2 V, depending on the layer, so only the mean of many is a prediction. A state's shares are as the DFT code divides it among the atoms, and another division would give other shares.", "zero_of_the_shifts": "The blank only adds HfO₂ to HfO₂, which should shift nothing, yet its vacuum step lies 0.26 ± 0.05 V from that of the stack with no layer, for an unknown cause. So the zero of these shifts is unsure by about that much, and those from the blank were mostly more negative than the measured ones.", "threshold_shift_of_all_cells_V": {"mean": -0.338, "standard_error": 0.061, "cells": 125, "mean_from_the_stack_with_no_layer": -0.088}, "r2SCAN": {"vacuum_step_hafnia_less_silica_eV": 0.395, "slab_gap_eV": 0.582, "highest_filled_state_shares": {"O": 0.95, "Si": 0.0, "Hf": 0.04, "Ce": 0.0, "Be": 0.01}, "lowest_empty_state_shares": {"O": 0.05, "Si": 0.0, "Hf": 0.0, "Ce": 0.95, "Be": 0.0}, "threshold_shift_V": -2.322, "largest_force_left_eV_per_angstrom": 0.117, "dopants": {"Be": {"effective_coordination_number": 3.64, "oxygen_bond_angstrom": 1.609, "share_of_its_oxygens_on_Si": 0.23, "share_of_its_oxygens_on_Hf": 0.77}, "Ce": {"effective_coordination_number": 3.72, "oxygen_bond_angstrom": 2.16, "share_of_its_oxygens_on_Si": 0.43, "share_of_its_oxygens_on_Hf": 0.57}}, "Si_O_Si_bridges": 40, "oxygens_on_one_Si": 15, "O_O_bonds": 0}, "structure_from_the_learned_potentials": {"cell_angstrom": [10.5, 10.5, 28.0], "elements": "O O O O Si O O Si Si Si O O Si O O O O Si Si O O O O O Si Si O Si O O O O O Si Si Si O Si Si Si Si O O O O O O Si O O O O O O O O O O Si Si Si O O Si O O Si O O O Si O O O O O Hf O O Hf O O O O Hf O O O O O O O Hf O Hf O Hf O O Hf O O Hf Hf Hf Hf O Hf Hf O O Hf O O Hf O O O O O O Hf Hf O Hf O O O O O Hf Hf Hf O O Hf O Hf O O Hf O O O Ce Be O Be Ce O Ce O O O O Be O O O Be O O O Ce", "tags": "10110100000110001001000101100101011111111000110110010101111011101001000121111222212212211111221112221112111221121212212121112112121222221221122211111111111111111111", "positions_angstrom": [[3.954, 5.773, 11.973], [8.428, 9.501, 7.175], [1.229, 2.522, 9.391], [8.348, 7.722, 19.256], [6.46, 1.243, 5.699], [6.496, 4.856, 12.244], [7.334, 5.438, 5.416], [0.918, 10.482, 6.213], [5.293, 10.36, 7.943], [8.407, 6.592, 5.874], [3.147, 2.494, 5.782], [9.066, 4.677, 12.12], [6.156, 8.948, 10.562], [2.041, 4.934, 5.752], [6.105, 4.55, 7.665], [6.341, 0.931, 7.291], [5.412, 10.467, 9.623], [0.314, 2.493, 8.025], [7.405, 8.448, 7.871], [1.595, 9.854, 10.061], [0.814, 1.424, 6.935], [8.409, 8.034, 5.043], [5.873, 8.886, 7.482], [2.524, 6.897, 10.029], [0.693, 5.272, 6.62], [5.269, 5.647, 12.978], [5.4, 1.528, 11.893], [3.574, 0.929, 5.827], [9.287, 2.164, 8.419], [5.216, 2.716, 9.47], [3.861, 0.274, 7.302], [2.298, 7.294, 14.313], [2.281, 0.068, 5.315], [0.463, 9.445, 9.006], [0.83, 6.592, 14.578], [0.094, 5.079, 11.896], [5.218, 5.591, 17.668], [1.036, 6.603, 9.401], [9.031, 1.28, 9.756], [7.815, 4.317, 13.079], [0.378, 0.565, 14.566], [7.872, 6.982, 7.366], [10.147, 10.115, 5.264], [5.003, 0.852, 5.029], [2.653, 0.771, 16.8], [0.094, 7.923, 9.441], [0.218, 3.897, 7.284], [5.872, 1.538, 10.384], [1.552, 9.909, 14.601], [9.927, 5.966, 5.849], [1.153, 6.205, 7.847], [4.938, 7.888, 10.486], [7.592, 0.254, 5.038], [7.857, 5.03, 14.52], [3.555, 4.084, 7.792], [9.886, 1.84, 11.01], [4.754, 5.418, 9.626], [7.474, 1.397, 10.178], [0.948, 2.349, 11.032], [6.264, 4.364, 6.034], [4.024, 6.522, 10.539], [9.62, 10.312, 9.378], [0.258, 5.576, 10.348], [4.898, 4.13, 8.706], [1.032, 3.739, 11.881], [6.743, 2.852, 5.584], [3.355, 4.049, 6.167], [10.093, 0.103, 13.181], [0.94, 9.397, 7.417], [4.732, 4.597, 5.478], [8.635, 9.6, 5.566], [7.321, 8.529, 9.496], [4.556, 9.51, 21.156], [7.879, 6.279, 17.053], [0.452, 6.274, 12.952], [6.964, 3.736, 16.935], [4.856, 0.944, 16.694], [7.325, 0.763, 22.916], [2.027, 9.508, 20.95], [0.785, 2.51, 22.538], [7.324, 7.766, 22.927], [3.861, 2.172, 15.091], [7.324, 4.259, 22.922], [4.881, 4.264, 22.964], [9.362, 7.78, 17.256], [4.881, 7.758, 22.967], [4.56, 2.512, 21.151], [8.393, 0.638, 19.368], [3.286, 4.332, 19.316], [1.922, 3.309, 16.724], [0.03, 6.322, 18.035], [5.538, 7.237, 13.202], [6.03, 2.51, 22.545], [9.803, 9.509, 21.159], [1.782, 5.816, 18.905], [6.332, 1.019, 18.112], [7.237, 2.699, 18.739], [4.883, 0.762, 22.967], [7.276, 6.019, 20.967], [6.028, 9.51, 22.548], [5.117, 7.317, 15.778], [2.731, 5.921, 17.165], [2.372, 2.49, 18.612], [0.779, 6.01, 22.541], [4.266, 7.551, 17.59], [2.067, 9.74, 18.652], [1.346, 1.873, 14.536], [3.442, 7.76, 21.436], [6.024, 6.011, 22.548], [8.135, 9.442, 17.256], [0.932, 5.169, 15.346], [8.689, 7.762, 21.449], [2.907, 7.744, 19.271], [7.274, 9.512, 20.963], [4.096, 8.129, 14.25], [4.559, 6.012, 21.148], [10.137, 4.264, 22.969], [8.503, 4.446, 19.237], [2.078, 7.763, 22.914], [2.654, 8.757, 16.937], [9.805, 6.014, 21.155], [6.928, 5.968, 18.93], [9.632, 0.457, 17.77], [9.069, 2.424, 17.619], [3.445, 4.261, 21.433], [3.297, 0.723, 19.361], [0.171, 9.153, 18.066], [2.031, 2.513, 20.95], [5.06, 9.546, 17.609], [2.078, 4.257, 22.907], [6.831, 9.513, 18.787], [3.446, 0.76, 21.433], [8.692, 4.262, 21.447], [10.138, 0.762, 22.967], [9.807, 2.514, 21.155], [0.783, 9.508, 22.54], [0.844, 1.016, 18.661], [8.695, 0.762, 21.445], [2.078, 0.758, 22.904], [4.063, 9.999, 15.053], [6.337, 5.29, 15.883], [2.029, 6.017, 20.954], [10.136, 7.758, 22.971], [7.28, 2.516, 20.961], [7.554, 0.67, 13.492], [4.696, 4.141, 18.451], [5.793, 7.689, 19.023], [2.314, 2.14, 15.775], [1.336, 9.409, 12.185], [3.347, 9.39, 12.574], [9.743, 4.345, 17.301], [4.327, 2.696, 17.752], [9.77, 0.573, 15.72], [5.966, 4.129, 19.406], [7.825, 2.686, 13.222], [2.102, 4.794, 16.276], [6.694, 9.585, 11.889], [1.948, 1.319, 11.786], [6.322, 0.813, 15.016], [2.6, 9.912, 15.867], [10.242, 7.495, 15.389], [0.795, 4.026, 18.834], [5.003, 4.904, 14.383], [3.597, 1.147, 13.396]]}, "structure_after_r2SCAN": {"cell_angstrom": [10.5, 10.5, 28.0], "elements": "O O O O Si O O Si Si Si O O Si O O O O Si Si O O O O O Si Si O Si O O O O O Si Si Si O Si Si Si Si O O O O O O Si O O O O O O O O O O Si Si Si O O Si O O Si O O O Si O O O O O Hf O O Hf O O O O Hf O O O O O O O Hf O Hf O Hf O O Hf O O Hf Hf Hf Hf O Hf Hf O O Hf O O Hf O O O O O O Hf Hf O Hf O O O O O Hf Hf Hf O O Hf O Hf O O Hf O O O Ce Be O Be Ce O Ce O O O O Be O O O Be O O O Ce", "tags": "10110100000110001001000101100101011111111000110110010101111011101001000121111222212212211111221112221112111221121212212121112112121222221221122211111111111111111111", "positions_angstrom": [[3.892, 5.805, 11.887], [8.428, 9.501, 7.175], [1.24, 2.526, 9.371], [8.34, 7.782, 18.974], [6.46, 1.243, 5.699], [6.421, 4.774, 12.059], [7.334, 5.438, 5.416], [0.918, 10.482, 6.213], [5.293, 10.36, 7.943], [8.407, 6.592, 5.874], [3.147, 2.494, 5.782], [9.013, 4.668, 11.931], [6.154, 8.951, 10.555], [2.041, 4.934, 5.752], [6.105, 4.55, 7.665], [6.341, 0.931, 7.291], [5.414, 10.483, 9.609], [0.314, 2.493, 8.025], [7.405, 8.448, 7.871], [1.625, 9.817, 10.021], [0.814, 1.424, 6.935], [8.409, 8.034, 5.043], [5.873, 8.886, 7.482], [2.489, 6.958, 10.002], [0.693, 5.272, 6.62], [5.254, 5.632, 12.818], [5.397, 1.547, 11.85], [3.574, 0.929, 5.827], [9.287, 2.164, 8.419], [5.224, 2.722, 9.455], [3.861, 0.274, 7.302], [2.236, 7.402, 14.015], [2.281, 0.068, 5.315], [0.459, 9.444, 8.995], [0.797, 6.652, 14.353], [0.046, 5.071, 11.772], [5.2, 5.641, 17.442], [1.015, 6.62, 9.376], [9.037, 1.286, 9.752], [7.767, 4.292, 12.889], [0.375, 0.595, 14.31], [7.872, 6.982, 7.366], [10.147, 10.115, 5.264], [5.003, 0.852, 5.029], [2.658, 0.832, 16.506], [0.062, 7.928, 9.438], [0.218, 3.897, 7.284], [5.889, 1.54, 10.356], [1.558, 9.955, 14.398], [9.927, 5.966, 5.849], [1.153, 6.205, 7.847], [4.915, 7.926, 10.382], [7.592, 0.254, 5.038], [7.816, 5.055, 14.295], [3.555, 4.084, 7.792], [9.875, 1.88, 10.991], [4.729, 5.451, 9.573], [7.48, 1.374, 10.156], [0.94, 2.357, 11.002], [6.264, 4.364, 6.034], [4.0, 6.565, 10.464], [9.636, 10.319, 9.387], [0.247, 5.524, 10.228], [4.898, 4.13, 8.706], [1.012, 3.756, 11.838], [6.743, 2.852, 5.584], [3.355, 4.049, 6.167], [10.126, 0.044, 12.936], [0.94, 9.397, 7.417], [4.732, 4.597, 5.478], [8.635, 9.6, 5.566], [7.333, 8.548, 9.496], [4.541, 9.552, 20.893], [7.865, 6.292, 16.809], [0.378, 6.344, 12.74], [6.898, 3.725, 16.682], [4.837, 0.999, 16.528], [7.31, 0.805, 22.652], [2.012, 9.55, 20.686], [0.77, 2.552, 22.275], [7.309, 7.808, 22.664], [3.858, 2.244, 14.854], [7.309, 4.3, 22.659], [4.866, 4.306, 22.701], [9.319, 7.826, 17.034], [4.866, 7.8, 22.704], [4.545, 2.554, 20.888], [8.409, 0.662, 19.088], [3.269, 4.394, 19.055], [1.901, 3.364, 16.47], [0.025, 6.379, 17.775], [5.585, 7.215, 13.004], [6.014, 2.552, 22.281], [9.788, 9.551, 20.896], [1.776, 5.881, 18.65], [6.259, 1.062, 17.987], [7.226, 2.738, 18.509], [4.867, 0.804, 22.704], [7.26, 6.06, 20.703], [6.013, 9.552, 22.284], [5.108, 7.362, 15.558], [2.714, 5.979, 16.903], [2.35, 2.545, 18.375], [0.764, 6.052, 22.277], [4.267, 7.61, 17.377], [2.018, 9.776, 18.426], [1.307, 1.915, 14.32], [3.426, 7.802, 21.172], [6.009, 6.053, 22.284], [8.107, 9.501, 16.972], [0.948, 5.228, 15.083], [8.673, 7.804, 21.186], [2.88, 7.78, 19.011], [7.259, 9.554, 20.699], [4.116, 8.123, 14.037], [4.543, 6.054, 20.884], [10.122, 4.306, 22.706], [8.485, 4.484, 18.966], [2.063, 7.805, 22.65], [2.662, 8.819, 16.703], [9.789, 6.056, 20.891], [6.898, 6.008, 18.7], [9.602, 0.516, 17.488], [9.02, 2.457, 17.323], [3.429, 4.303, 21.169], [3.266, 0.754, 19.074], [0.141, 9.21, 17.775], [2.016, 2.555, 20.686], [5.077, 9.578, 17.353], [2.063, 4.299, 22.644], [6.825, 9.555, 18.549], [3.431, 0.802, 21.17], [8.677, 4.304, 21.184], [10.122, 0.804, 22.704], [9.792, 2.556, 20.892], [0.768, 9.55, 22.276], [0.823, 1.072, 18.341], [8.68, 0.803, 21.181], [2.062, 0.8, 22.64], [4.093, 10.007, 14.804], [6.317, 5.305, 15.69], [2.013, 6.059, 20.691], [10.12, 7.8, 22.708], [7.265, 2.558, 20.698], [7.65, 0.654, 13.523], [4.675, 4.186, 18.211], [5.782, 7.735, 18.801], [2.309, 2.192, 15.541], [1.336, 9.248, 12.096], [3.342, 9.354, 12.378], [9.744, 4.389, 17.064], [4.29, 2.754, 17.516], [9.662, 0.626, 15.369], [5.95, 4.17, 19.159], [7.819, 2.671, 13.086], [2.108, 4.842, 16.024], [6.668, 9.606, 11.881], [1.947, 1.307, 11.693], [6.339, 0.876, 14.956], [2.637, 9.961, 15.646], [10.201, 7.552, 15.137], [0.776, 4.086, 18.575], [4.946, 4.923, 14.222], [3.606, 1.153, 13.215]]}, "run_times": ["melt and quench of 2 cells with the learned potential PET-MAD, 64 runs (164 atoms): 2,115 to 5,025 s each on 4 vCPUs (AMD EPYC, Intel Xeon).", "r²SCAN relaxation, 128 runs (164 atoms): 393 to 2,494 s each on 16 vCPUs (AMD EPYC, Intel Xeon).", "HSE06 single point, 4 runs (164 atoms): 397 to 763 s each on 16 vCPUs (AMD EPYC)."]}